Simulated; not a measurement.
{"formula": "La5AuTe4", "space_group": "I4/m", "property": "orbital make-up of the electronic states", "method": {"name": "r²SCAN+rVV10, with Löwdin's projections of the states", "program": "our DFT code", "known_error": "In our tests on 61 crystals, our DFT code and VASP agreed within 0.05 eV on a centre and 1 point on a share nine times in ten, but another choice of orbitals often changes a share by 10 to 60% of itself, and typically moves a centre by 0.1 eV, or by 0.3 for an early metal's d and 0.7 for a metal's p."}, "notes": ["Our DFT code projects the states on free atoms' orbitals, made orthogonal by Löwdin's method, and our own script averages over energy, so counts and shares are approximate.", "A shell's centre is the mean energy of the middle 80% of its filled states, over all its element's atoms, and its marks are the means around their 10% and 90% points. Its count includes its share of the bonds, so a formally empty shell has one too.", "Energies are from the Fermi level, and states are counted down to −12 eV, or −17 for La 5d, Te 5s and Te 5p. A shell may have gaps between its marks, so its centre is a mean and needn't be a level. Weight in a distant band can pull a mark far out, and the centre too.", "Densities of states are of both spins, and are converged to about 5%, except beside narrow peaks and in dips. Those at the Fermi level are averaged over about 0.1 eV, so beside a steep edge they take in its tail.", "The rest of the states lies in shells that aren't named, such as most elements' outer s, or in no orbital, as between the atoms. Most metals' empty p shells aren't projected on, so their neighbours' counts and shares take in part of that weight.", "The d shell of La is wide enough to take in part of the neighbours' states, so its weight in the filled states and at the Fermi level can be too high.", "The f shell of La is empty in the free atom, so its count is mixed in from other states, and its weight in the filled states and at the Fermi level depends much on the projection.", "These states are calculated without spin–orbit coupling, which would split Au 5d and Te 5p."], "structure": {"cell": {"a": 10.124, "c": 6.449}, "sites": [["La", "2a", 0, 0, 0], ["La", "8h", 0.2134, 0.4017, 0], ["Au", "2b", 0, 0, 0.5], ["Te", "8h", 0.0932, 0.696, 0]], "relaxed_in": "r²SCAN+rVV10", "starting_structure": "a calculated one from the Alexandria database"}, "values": {"filled_shells": {"La 5d": {"electrons_per_atom": 2.2, "centre_eV": -2.57, "lower_mark_eV": null, "upper_mark_eV": -0.2}, "La 4f": {"electrons_per_atom": 0.2, "centre_eV": -2.37, "lower_mark_eV": -4.5, "upper_mark_eV": -0.2}, "Au 5d": {"electrons_per_atom": 9.5, "centre_eV": -4.88, "lower_mark_eV": -5.1, "upper_mark_eV": -4.5}, "Te 5s": {"electrons_per_atom": 1.6, "centre_eV": -12.02, "lower_mark_eV": -12.3, "upper_mark_eV": -11.8}, "Te 5p": {"electrons_per_atom": 4.4, "centre_eV": -3.75, "lower_mark_eV": -4.7, "upper_mark_eV": -3.0}}, "states_at_the_fermi_level_per_eV_per_atom": 0.41, "mean_states_per_eV_per_atom_in_ranges_from_the_fermi_level": {"−1.5 to 0 eV": 0.4, "−0.3 to 0 eV": 0.68, "0 to 0.3 eV": 0.55, "0 to 1.5 eV": 1.37}, "shares_at_the_fermi_level_percent": {"La 5d": 70, "La 4f": 10, "Te 5p": 5, "Au 5d": 1, "the rest": 13}, "states_at_the_fermi_level_per_eV_per_atom_of_its_element": {"La 5d": 0.58, "La 4f": 0.083, "Au 5d": 0.05, "Te 5s": 0.003, "Te 5p": 0.048}}, "ground_state": {"method": "r²SCAN+rVV10", "program": "our DFT code", "energy_above_hull_meV_per_atom": 8, "magnetic_order": "none"}, "notes_on_the_results": {"notes": ["Part of La 5d lies far down, among the s bands, which pull its lower mark down to −7.2 eV, so that isn't given as a value.", "Within 1.5 eV of the Fermi level the density of states, per eV and atom and averaged over about 0.1 eV, is highest (6.61) at the upper end of that range. Unaveraged, it is under 0.002, as in a gap or a very light band, from about −2.63 to −0.88 eV."]}, "run_times": {"this_property": ["Our DFT code, r²SCAN+rVV10 single point with density of states (10 atoms, 7×7×7 k-mesh, 12×12×12 k-mesh for the density of states): 56 s on 16 vCPUs (AMD EPYC)."]}}